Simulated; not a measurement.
{"formula": "YFeF5", "space_group": "C2/c", "property": "phonon spectrum", "method": {"name": "harmonic phonons by finite displacements in r²SCAN+U", "program": "The DFT code for the forces and phonopy 4.13 for the interpolation, with our own scripts for the force constants and sums", "known_error": "In our tests of r²SCAN on magnetic insulators, mostly with a U, the highest optical frequency at Γ, without any longitudinal shift, was typically 1% from the measured one and at worst 35% (17 crystals), and the entropy, which lacks the spins' part, up to 22% too low (4)."}, "notes": ["The force constants are from frozen waves at 6 distinct wavevectors, on a superlattice that is at least 11 Å across.", "The LO–TO splitting is from Born charges and ε∞ found by perturbation theory with PBEsol+U, on the crystal as relaxed in PBEsol+U, with a U of 3.5 eV on Fe, so the longitudinal modes and the highest frequency are less sure than the rest.", "The optical frequencies at Γ are without the shift of the longitudinal modes.", "The sums over the modes are given whether or not the crystal survives to each temperature, and leave out anharmonicity, thermal expansion and the spins' part.", "An instability between the calculated wavevectors could be missed, as could a weak one to a uniform strain.", "The Debye temperature is that of a Debye spectrum with the same mean frequency, and can lie far from the usual one, which rests on the sound waves.", "The dispersion's lines are in the reciprocal axes of the conventional cell, and run from Γ up to the wave that doubles the primitive cell. A point with * is interpolated, which is least sure for the lowest branches, and can make a real mode imaginary. At ζ = 0 the longitudinal modes have their shift for that direction.", "Wavevectors q are in the reciprocal axes of the conventional cell.", "The remaining notes are on the crystal's structure and ground state.", "In our tests on five chlorides and bromides, the gap in r²SCAN with a U was up to 1.5 eV too narrow. We have tested no fluoride, whose gap may be several eV too narrow.", "r²SCAN+U can choose the wrong magnetic order, or give one to a crystal that really has none."], "caution": "Some of these results are doubtful; see the notes after them.", "structure": {"cell": {"a": 9.003, "b": 6.804, "c": 7.532, "beta": 114.16}, "sites": [["Y", "4e", 0, 0.4492, 0.25], ["Fe", "4a", 0, 0, 0], ["F", "4e", 0, 0.1238, 0.25], ["F", "8f", 0.0094, 0.3179, 0.9645], ["F", "8f", 0.2394, 0.0263, 0.6256]], "relaxed_in": "r²SCAN+U (U = 2.5 eV on Fe)", "starting_structure": "a calculated one from the Alexandria database"}, "values": {"has_imaginary_modes": null, "highest_frequency_cm-1": 626, "optical_frequencies_at_gamma_cm-1": [39, 53, 82, 98, 101, 111, 131, 132, 143, 153, 158, 167, 179, 186, 188, 193, 195, 206, 225, 232, 234, 244, 265, 268, 275, 294, 297, 340, 361, 363, 364, 399, 418, 424, 464, 481, 540, 542, 542], "highest_longitudinal_frequency_at_gamma_cm-1": 626, "frequencies_at_zone_boundary_cm-1": {"q = (1/2, 1/2, 0)": [22, 66, 76, 85, 86, 94, 110, 115, 127, 129, 130, 140, 144, 146, 154, 154, 165, 168, 170, 193, 220, 226, 236, 256, 257, 257, 276, 291, 294, 310, 323, 368, 382, 398, 402, 412, 455, 472, 478, 542, 560, 564], "q = (1, 0, 0)": [45, 50, 60, 67, 91, 97, 107, 117, 122, 127, 135, 147, 148, 152, 159, 173, 173, 179, 185, 195, 202, 205, 235, 237, 243, 267, 268, 276, 306, 338, 352, 362, 363, 385, 420, 429, 438, 464, 479, 538, 541, 565], "q = (0, 0, 1/2)": [63, 63, 69, 69, 72, 72, 89, 89, 118, 118, 134, 134, 158, 158, 173, 173, 179, 179, 206, 206, 209, 209, 245, 245, 262, 262, 273, 273, 284, 284, 358, 358, 388, 388, 413, 413, 440, 440, 540, 540, 547, 547], "q = (1/2, 1/2, 1/2)": [65, 77, 80, 87, 88, 95, 103, 109, 118, 124, 131, 135, 137, 139, 158, 160, 179, 188, 191, 202, 203, 213, 236, 237, 246, 257, 282, 294, 299, 301, 351, 361, 381, 397, 407, 416, 439, 453, 512, 532, 547, 564], "q = (1, 0, 1/2)": [79, 79, 92, 92, 106, 106, 111, 111, 120, 120, 138, 138, 148, 148, 155, 155, 164, 164, 186, 186, 197, 197, 238, 238, 269, 269, 282, 282, 307, 307, 349, 349, 392, 392, 406, 406, 450, 450, 509, 509, 566, 566]}, "dispersion_cm-1": {"(ζ, 0, 0)": {"ζ = 0": [0, 0, 0, 39, 53, 82, 98, 101, 111, 131, 132, 143, 153, 162, 167, 179, 186, 188, 193, 202, 225, 231, 232, 240, 244, 265, 268, 275, 296, 297, 340, 361, 363, 364, 399, 418, 424, 464, 540, 542, 542, 626], "ζ = 1/2*": [35, 38, 40, 75, 84, 86, 102, 116, 118, 122, 135, 137, 137, 156, 159, 161, 179, 184, 200, 204, 213, 216, 236, 238, 267, 268, 275, 277, 297, 303, 339, 360, 365, 376, 406, 409, 464, 470, 481, 524, 557, 606], "ζ = 1": [45, 50, 60, 67, 91, 97, 107, 117, 122, 127, 135, 147, 148, 152, 159, 173, 173, 179, 185, 195, 202, 205, 235, 237, 243, 267, 268, 276, 306, 338, 352, 362, 363, 385, 420, 429, 438, 464, 479, 538, 541, 565]}, "(0, ζ, 0)": {"ζ = 0": [0, 0, 0, 39, 53, 82, 98, 103, 111, 131, 143, 153, 158, 160, 167, 179, 188, 191, 195, 199, 206, 225, 234, 237, 244, 268, 270, 275, 294, 301, 340, 363, 364, 399, 418, 424, 464, 481, 483, 540, 542, 547], "ζ = 1/2*": [54, 58, 74, 84, 91, 92, 107, 114, 116, 124, 128, 141, 142, 143, 159, 163, 177, 186, 188, 190, 205, 213, 226, 227, 245, 258, 277, 294, 305, 323, 328, 368, 382, 406, 411, 414, 468, 470, 484, 528, 537, 563], "ζ = 1": [45, 50, 60, 67, 91, 97, 107, 117, 122, 127, 135, 147, 148, 152, 159, 173, 173, 179, 185, 195, 202, 205, 235, 237, 243, 267, 268, 276, 306, 338, 352, 362, 363, 385, 420, 429, 438, 464, 479, 538, 541, 565]}, "(0, 0, ζ)": {"ζ = 0": [0, 0, 0, 39, 53, 82, 99, 101, 124, 131, 132, 153, 155, 160, 167, 179, 186, 188, 193, 195, 210, 225, 232, 244, 257, 265, 268, 275, 294, 297, 361, 363, 364, 399, 402, 418, 424, 470, 540, 542, 542, 543], "ζ = 1/4*": [37, 45, 47, 57, 68, 79, 87, 101, 110, 132, 133, 147, 147, 160, 165, 172, 186, 186, 203, 207, 215, 222, 224, 242, 257, 263, 276, 280, 287, 288, 358, 362, 373, 396, 406, 418, 427, 460, 539, 542, 545, 545], "ζ = 1/2": [63, 63, 69, 69, 72, 72, 89, 89, 118, 118, 134, 134, 158, 158, 173, 173, 179, 179, 206, 206, 209, 209, 245, 245, 262, 262, 273, 273, 284, 284, 358, 358, 388, 388, 413, 413, 440, 440, 540, 540, 547, 547]}}, "density_of_states": {"bin_width_cm-1": 40, "percent_of_modes": [1, 7, 13, 14, 12, 9, 8, 7, 3, 6, 6, 4, 3, 5, 2, 0]}, "mean_frequency_cm-1": 249, "mean_frequency_by_element_cm-1": {"Y": 199, "Fe": 223, "F": 264}, "debye_temperature_of_the_mean_frequency_K": 478, "widest_gap_cm-1": 0, "zero_point_energy_meV_per_atom": 46.3, "vibrational_free_energy_meV_per_atom": {"50 K": 46, "100 K": 43, "200 K": 29, "298 K": 6, "600 K": -106, "1000 K": -312}, "vibrational_entropy_J_per_K_mol_atoms": {"50 K": 2.4, "100 K": 8.1, "200 K": 18.8, "298 K": 26.9, "600 K": 43.0, "1000 K": 55.4}, "isochoric_heat_capacity_J_per_K_mol_atoms": {"50 K": 5.0, "100 K": 11.7, "200 K": 18.8, "298 K": 21.6, "600 K": 24.0, "1000 K": 24.6}, "isochoric_specific_heat_at_298_K_J_per_g_K": 0.631, "mean_on_site_force_constant_N_per_m": {"Y": 271, "Fe": 203, "F": 105}, "rms_displacement_along_one_axis_at_298_K_Å": null, "rms_displacement_along_one_axis_at_0_K_Å": null, "rms_displacement_by_axis_at_298_K_Å": null}, "ground_state": {"method": "r²SCAN+U", "program": "dft", "energy_above_hull_meV_per_atom": 62, "magnetic_order": "antiferromagnetic"}, "notes_on_the_results": {"notes": ["The zone's boundary is listed only where a wave doubles the cell. The softest mode there has 100% of its kinetic energy on F. F moves furthest.", "The spectrum has no gap wider than 6 cm⁻¹.", "A mode at Γ or on the zone's boundary is too soft, beside the calculation's noise, to be sure of its frequency or that it's real, so the displacements are unsettled and may be far off, and the sums at 50 to 200 K are less sure than the rest.", "The forces are those of its calculated antiferromagnetic order at 0 K."]}, "run_times": {"this_property": ["r²SCAN+U single point, 108 runs (spin-polarised): from 7 s (14 atoms, 4×4×4 k-mesh) to 36 s (28 atoms, 32 k-points) on 16 vCPUs (AMD EPYC), summing to 40 min.", "PBEsol+U single point, 4 runs (14 atoms, spin-polarised): from 15 s (30 k-points, light settings) to 50 s (48 k-points) on 4 vCPUs (Intel Xeon), summing to 1.8 min.", "PBEsol+U single point (14 atoms, 192 k-points, spin-polarised): 19 s on 16 vCPUs (Intel Xeon).", "PBEsol+U search for the lowest filling of the orbitals, 2 runs (14 atoms, 16 k-points, spin-polarised, light settings): 28 to 44 s each on 4 vCPUs (Intel Xeon).", "PBEsol+U relaxation (14 atoms, 48 k-points, spin-polarised, 5 steps): 9 s on 16 vCPUs (AMD EPYC).", "PBEsol+U single point with band energies, 2 runs (14 atoms, 192 k-points, spin-polarised): 22 s (bands at 172 k-points) and 22 s (bands at 99 k-points) on 16 vCPUs (Intel Xeon).", "PBEsol+U DFPT permittivity and Born charges with their ground state (14 atoms, 48 k-points, further k-points of its own for the field's response, spin-polarised): 55 s on 16 vCPUs (AMD EPYC).", "phonopy, phonon spectrum and thermal properties from given force constants (14 atoms): 8 s on 4 vCPUs (AMD EPYC).", "phonopy, phonon density of states from given force constants (14 atoms): 2 s on 4 vCPUs (AMD EPYC).", "phonopy, phonon dispersion from given force constants (14 atoms): 2 s on 4 vCPUs (AMD EPYC).", "Together these used 11 vCPU-hours."]}}